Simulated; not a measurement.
{"defect": "a dangling bond on O, backed by one Si", "passivant": "F", "place": "5.4 Å into the amorphous SiO₂ from interface 1, Si(001) under SiO₂", "stack": "SiO₂ on Si(001) (model 3)", "series": ["one dangling bond's passivants (at H115, a dangling bond on O, backed by one Si) in a stack of SiO₂ on Si(001) (model 3), by the passivant", "F on the dangling bonds in a stack of SiO₂ on Si(001) (model 3)", "F, at the dangling bond that H115 leaves in a stack of SiO₂ on Si(001) (model 3), and in stacks of the same bonding, by the channel's share of Ge"], "model": "The clean cell has 208 atoms and is 10.9 × 10.9 Å in the plane. It repeats 18 Å of Si and 12 Å of amorphous SiO₂, with no vacuum. In the plane the Si has r²SCAN's lattice constant (a = 5.444 Å). The film is one small, fully bonded network of about 2.2 g/cm³, which stands in for the glass. The channel's atoms with one, two and three bonds to O number 2, 5 and 2 at interface 1, and 2, 5 and 0 at interface 2. The cell is one of 48 networks that were annealed by switching bonds under a model of springs, with six H atoms on chosen sorts of site. The learned potential PET-MAD relaxed the lowest, and r²SCAN chose among eight for a low energy, a clean gap, a small field in the channel and a usual density. The cell was aged until 47 anneals and pushes with PET-MAD proposed nothing that r²SCAN put 0.01 eV lower. r²SCAN then relaxed its atoms and its period. A real interface has many local structures, and this is only one. The disorder of so small a cell leaves a built-in field of about 0.5 V/nm in the film, in HSE06, which shifts its levels with depth.", "method": "Plane-wave PAW DFT in our DFT code, with waves that fade out about a cutoff of 510 eV and end at 561, the one k-point (¼, ¼, ¼) and 0.01 eV of Gaussian smearing. The meta-GGA r²SCAN and the screened hybrid HSE06 each relaxed all the atoms, at a fixed lattice. The learned potential PET-MAD, which knows no charge, relaxed 11 starts of the bare defect and 38 with the passivant, and proposed their forms. Rough neutral single points, and then the relaxed states' orbitals, suggested which charges could be stable with the Fermi level between about -1.6 and 2.7 eV on HSE06's scale below. No charge past ±4 was tried, nor past ±2 in a cell that differs from the clean one only by an O atom or an added H. r²SCAN relaxed the likeliest forms, and any that were built by rule, with the charge +1, 0 or −1 when bare and 0, −1 or −2 with the passivant. In each charge that the passivated one held, it also relaxed any new form among the lowest two that another learned potential found from those forms and 32 or more distortions. For the passivated defect that search had two rounds, whose starts and forms are counted together, repeats included. The second had more and other distortions, and handed up to twice as many forms to r²SCAN. HSE06 relaxed the lowest of them, and further starts. Each charge's lowest state was then solved again with a free spin and a search for lower electronic states. A charge counts only if it stays at the defect, and its periodic images are removed by this study's own solution of Komsa and Pasquarello's model for layered dielectrics. The single points are only of the charges that HSE06 holds. So small a cell can't show a shallow level. A layer's band edges are calculated apart, in the same functional on a k-mesh, and lined up by the potential at its inner atoms. They are the bulk material's, and lack a thin layer's confinement, though a monolayer's are those of the lone sheet. A crystal's have r²SCAN's shift from spin–orbit coupling, which nothing else has, and a glass's lie in the tails of its bands. No energy has vibrations or temperature.", "known_errors": "Against 10 measured activation energies of H₂'s reaction with dangling bonds and of the H's loss, with zero-point terms, HSE06 was 0.35 eV off on average (16% of their size). That missed our marks, but beat predicting no change between like cases. The others' mean misses were: HISS 0.36 eV (17%), r²SCAN 0.39 eV (18%). At the Si and Ge of a channel, its barriers counted from H₂ in the gas were on average 0.33 eV too low (21%), and its energies to free an H atom 0.48 eV too high (18%). Some of the measured barriers count from H₂ dissolved in the oxide, which could move that first error by 0.1 eV (6%) either way. Those are all in Si, SiGe, SiC or SiO₂, and no other material's, passivant's or step's energy was checked. r²SCAN's anharmonic X–H stretches were on average 2.6% from 12 measured ones, some of them on free surfaces. That failed our check, as it did no better between like cases than predicting no change. Against 10 measured levels of dangling bonds at Si and SiC under SiO₂, HSE06 was 0.58 eV off on average (28% of the gap). That failed our check, as it did no better between like cases than predicting no change. On Si its +1/0 levels were on average 0.31 eV too low (28%), and its 0/−1 levels 0.13 eV too high (12%). Against 46 measured levels of main-group defects in bulk crystals, placed in the middle of such stacks' channels, HSE06 gave a value for 43, and was 0.13 eV off on average (7% of the gap). That missed our marks, but beat predicting no change between like cases. Against 24 measured levels of transition metals placed likewise, HSE06 was 0.18 eV off on average (13% of the gap). That passed our check. Against 9 measured levels in insulators, which are less surely assigned, HSE06 gave a value for 7, and was 0.54 eV off on average (8% of the insulator's calculated gap), mostly too low. That missed our marks, but beat predicting no change between like cases. Against 36 measured valence offsets at insulators, HSE06 was 0.73 eV off on average (36% of their size), mostly too low. That missed our marks, but beat predicting no change between like cases. HSE06's isotropic hyperfine couplings were a median of 22% from 9 measured ones. That missed our marks, but beat predicting no change between like cases. This stack's HSE06 barrier for holes from Si into amorphous SiO₂, as a mean over its interfaces, is 0.69 eV (15%) under the median of 4 laboratories' measurements. This stack's HSE06 barrier for electrons from the valence edge of Si into amorphous SiO₂, as a mean over its interfaces, is 0.55 eV (13%) under the median of 2 laboratories' measurements. A 4×4 k-mesh moved r²SCAN's formation energies of seven defects by up to 0.03 eV (about 1%) in a stack on Si that is 12 Å wide, and a Si vacancy's by 0.18 eV (about 5%) in one of 11 Å. The search for forms had one round unless the method says two, and it can miss a lower one, above all in a glass. After one round, a harder search put some charge over 0.1 eV lower in r²SCAN in 18 of 70 random defects, by 0.55 eV on average (19% of those formation energies) and up to 1.3. After two, a third round did so in 8 of 50 others, by 0.47 eV on average (23% of those formation energies) and up to 1.0. A state with fewer than two unpaired electrons had our DFT code's light search for lower electronic states, and its standard one lowered none of 180 such states. In 139 defects, VASP's r²SCAN levels on the same structures differed by 0.02 eV on average (0.8% of the first layer's HSE06 gap). In 73 cases drawn at random, a wider search from another seed found a passivated form over 0.1 eV lower in r²SCAN for 21, by up to 3.44 eV (74% of its binding energy). In 69 cases, VASP's r²SCAN binding energy on the same structures differed by 0.03 eV on average (0.5%).", "notes": ["The stack was built round an H atom at this site, so a larger passivant may have less room than one that was there as the insulator grew.", "In each charge the search preferred forms in which the passivant stays as a cap on that atom. One with other bonds can be lower.", "In HSE06's charge −1 the passivant has left the defect's own atoms, and bonds to Si124.", "In HSE06's charge −2 the passivant has left the defect's own atoms, and bonds to Si124.", "The lone interstitial: In HSE06's charge −1 it brings the new bond Si136–F209.", "Where a charge has rebonded, that goes into its binding and reaction energies too.", "At a level outside the gap of Si, one of the two charges would in time give its carrier to those bands. It stays at the defect here, since this thin cell's gap is wider or its own atoms hold it.", "Bare: The defect may have further levels in its own layer's wider gap, since a charge whose orbital lies in the bands of Si can't be kept on it here.", "With the passivant: In HSE06's charge −1 and −2 every held start rebonded, so that the defect left the site at which it was made, or spread into the glass. A level to a charge that stayed includes that rearrangement, which needn't be undone when the carrier returns.", "With the passivant: The defect may have further levels in its own layer's wider gap, since a charge whose orbital lies in the bands of Si can't be kept on it here."], "conventions": "Edges, levels and orbitals count from each functional's own valence edge of Si, where that layer comes nearest to the bare defect, though a lone interstitial inside that layer counts from the edge at its own place. A built-in field makes that edge vary with depth, which moves any energy that changes the charge. A binding energy is what it takes to remove the passivant, and a reaction energy is negative where passivation gives energy off. An energy at an edge or at mid-gap has the Fermi level there in Si, and each defect in its lowest held charge. Atoms keep their numbers in the clean stack, added ones follow those, and z runs across the layers. Each near atom is at its periodic image nearest the defect, so a bond may cross the cell's edge. An IAO charge is an atom's charge in our DFT code's intrinsic atomic orbitals.", "band_edges_eV": {"HSE06": {"Si": {"valence": 0.0, "conduction": 1.13}, "amorphous SiO₂": {"valence": -3.76, "conduction": 3.71}}, "HISS": {"Si": {"valence": 0.0, "conduction": 1.41}, "amorphous SiO₂": {"valence": -4.26, "conduction": 4.28}}, "TASK": {"Si": {"valence": 0.0, "conduction": 1.0}, "amorphous SiO₂": {"valence": -3.56, "conduction": 4.94}}, "r²SCAN": {"Si": {"valence": 0.0, "conduction": 0.76}, "amorphous SiO₂": {"valence": -3.17, "conduction": 3.19}}, "G₀W₀ from HSE06, in the bulk crystal, on HSE06's scale, with no like correction to the defect's levels": {"known_error": "G₀W₀'s edges aren't shown to be better than the hybrids'. It has no vertex terms or vibrations, its gap of Si is 1.41 eV, or 26% over the 1.12 measured at room temperature, and a start from r²SCAN made seven crystals' gaps 6 to 15% narrower.", "Si": {"valence": -0.55, "conduction": 0.86}}}, "binding_energy_eV": {"against a free F atom": {"with both in charge 0": {"HSE06": 1.94, "HISS": 1.76}, "with both in charge −1": {"HSE06": 2.34, "HISS": 2.35, "r²SCAN": 2.61}, "at the valence edge": {"HSE06": 2.34, "HISS": 2.17, "r²SCAN": 2.61}, "at mid-gap": {"HSE06": 2.34, "HISS": 2.35, "r²SCAN": 2.61}, "at the conduction edge": {"HSE06": 2.34, "HISS": 2.35, "r²SCAN": 2.61}}, "against interstitial F, as found at one place 5.2 Å into the amorphous SiO₂": {"at the valence edge, where HSE06 gives that the charge −1": {"HSE06": -0.12, "r²SCAN": -0.38}, "at mid-gap, where HSE06 gives that the charge −1": {"HSE06": -0.69, "r²SCAN": -0.76}, "at the conduction edge, where HSE06 gives that the charge −1": {"HSE06": -1.25, "r²SCAN": -1.14}}}, "reaction_energy_at_mid-gap_eV": {"exchanging atoms with F₂ molecules": {"HSE06": -1.56, "HISS": -1.7, "r²SCAN": -1.75}, "from HF, giving off 1/2 H₂": {"HSE06": 1.35, "HISS": 1.34, "r²SCAN": 1.06}}, "effect on the gap of Si": {"bare, it has the charge −1 across the gap, as a fixed charge or an ionised acceptor; with the passivant, it has the charge −1 across the gap, as a fixed charge or an ionised acceptor": ["HSE06", "TASK", "r²SCAN"], "bare, it has a deep level in the gap; with the passivant, it has the charge −1 across the gap, as a fixed charge or an ionised acceptor": ["HISS"]}, "lowest_held_charges_as_the_Fermi_level_rises_through_that_gap": {"bare": {"HSE06": ["−1"], "HISS": ["0", "−1"], "TASK": ["−1"], "r²SCAN": ["−1"]}, "passivated": {"HSE06": ["−1"], "HISS": ["−1"], "TASK": ["−1"], "r²SCAN": ["−1"]}}, "charge_transition_levels_eV": {"bare": {"0/−1": {"HSE06": -0.1, "HISS": 0.18, "TASK": -0.59}}, "passivated": {"0/−1": {"HSE06": -0.5, "HISS": -0.41, "TASK": -1.23, "r²SCAN": -0.98}}}, "agreement_of_the_functionals": {"spread_of_the_binding_energy_at_mid-gap": "0.27 eV, or 12% of HSE06's binding energy", "all_give_the_reaction_with_the_elements_one_sign": true}, "bare_at_mid-gap_in_HSE06": [{"charge": "−1", "net_spin_moment_mu_B": 0, "atoms": [{"atom": "O114", "bonds_angstrom": {"Si124": 1.532}, "iao_charge": -1.06, "iao_charge_in_the_clean_stack": -0.86}], "largest_move_of_a_host_atom_angstrom": {"within 5 Å": 0.28, "beyond": 0.11}, "localised_orbitals": [{"eV": -1.67, "spin": "both", "filling": 1.0, "share_on_the_near_atoms": 0.95, "largest_shares": {"O114": 0.7}}, {"eV": -0.11, "spin": "both", "filling": 1.0, "share_on_the_near_atoms": 0.99, "largest_shares": {"O114": 0.84}}, {"eV": -0.09, "spin": "both", "filling": 1.0, "share_on_the_near_atoms": 0.99, "largest_shares": {"O114": 0.83}}], "included_correction_for_periodic_images_eV": 0.17}], "passivated_in_HSE06": [{"charge": "0", "net_spin_moment_mu_B": 0, "atoms": [{"atom": "F209", "bonds_angstrom": {"O114": 1.419}, "iao_charge": -0.14}, {"atom": "O114", "bonds_angstrom": {"F209": 1.419, "Si124": 1.678}, "bond_angles_degrees": [104.1], "iao_charge": -0.38, "iao_charge_in_the_clean_stack": -0.86}], "new_bonds_angstrom": {"O114–F209": 1.42}, "largest_move_of_a_host_atom_angstrom": {"within 5 Å": 0.17, "beyond": 0.07}, "included_correction_for_periodic_images_eV": 0.0}, {"charge": "−1", "net_spin_moment_mu_B": 1, "atoms": [{"atom": "F209", "bonds_angstrom": {"Si124": 1.671}, "iao_charge": -0.6}, {"atom": "O114", "bonds_angstrom": {"Si124": 1.664}, "iao_charge": -0.57, "iao_charge_in_the_clean_stack": -0.86}], "new_bonds_angstrom": {"Si124–F209": 1.67}, "largest_move_of_a_host_atom_angstrom": {"within 5 Å": 1.02, "beyond": 0.07}, "hirshfeld_spins": {"O114": 0.82}, "hyperfine_couplings_MHz": [{"atom": "O114", "isotope": "O-17", "isotropic": -42.4, "principal_values": [-313.8, 91.9, 94.8]}, {"atom": "F209", "isotope": "F-19", "isotropic": 79.2, "principal_values": [0.4, 2.1, 235.1]}, {"atom": "O166", "isotope": "O-17", "isotropic": -21.8, "principal_values": [-64.6, -0.5, -0.2]}, {"atom": "Si124", "isotope": "Si-29", "isotropic": 45.1, "principal_values": [43.0, 45.9, 46.4]}], "localised_orbitals": [{"eV": -2.21, "spin": "up", "filling": 1.0, "share_on_the_near_atoms": 0.94, "largest_shares": {"O114": 0.67, "O166": 0.11}}, {"eV": -2.15, "spin": "down", "filling": 1.0, "share_on_the_near_atoms": 0.89, "largest_shares": {"O166": 0.41, "O114": 0.24, "F209": 0.08}}, {"eV": -1.98, "spin": "up", "filling": 1.0, "share_on_the_near_atoms": 0.89, "largest_shares": {"O166": 0.47, "O114": 0.23, "O157": 0.09}}, {"eV": -1.64, "spin": "down", "filling": 1.0, "share_on_the_near_atoms": 0.95, "largest_shares": {"O114": 0.76}}], "included_correction_for_periodic_images_eV": 0.16, "near_atoms_angstrom": {"F209": [0.33, -0.57, -0.58], "O114": [-0.61, 1.44, 0.02], "Si124": [0.09, 0.88, -1.38], "O177": [-0.98, 0.31, -2.5], "O157": [1.63, 0.8, -2.06], "O162": [-0.82, 0.43, 2.96], "O166": [-0.02, 2.61, -1.82], "O148": [1.21, 2.07, 2.23], "O168": [1.91, 3.0, -0.09], "Si138": [-1.62, -1.03, -3.05], "Si127": [3.05, 0.1, -1.92], "O192": [-0.97, -2.44, -2.55], "Si142": [0.45, 1.31, 3.4], "O158": [3.68, 0.22, -0.43], "Si126": [0.7, 3.7, -0.91], "H113": [1.23, -2.55, 2.67], "Si119": [2.34, 2.88, 1.43], "O145": [-0.84, -4.01, -0.46], "O147": [-0.23, 4.42, 0.21]}}, {"charge": "−2", "net_spin_moment_mu_B": 0, "atoms": [{"atom": "F209", "bonds_angstrom": {"Si124": 1.692}, "iao_charge": -0.62}, {"atom": "O114", "bonds_angstrom": {"Si124": 1.644, "Si126": 1.748}, "bond_angles_degrees": [94.3], "iao_charge": -0.98, "iao_charge_in_the_clean_stack": -0.86}], "new_bonds_angstrom": {"O114–Si126": 1.75, "Si124–F209": 1.69}, "largest_move_of_a_host_atom_angstrom": {"within 5 Å": 1.46, "beyond": 0.18}, "localised_orbitals": [{"eV": -1.63, "spin": "both", "filling": 1.0, "share_on_the_near_atoms": 0.6, "largest_shares": {"F209": 0.18, "O183": 0.14, "O177": 0.1, "O114": 0.06}}, {"eV": -0.72, "spin": "both", "filling": 1.0, "share_on_the_near_atoms": 0.89, "largest_shares": {"O166": 0.29, "O114": 0.21, "O168": 0.12, "O157": 0.11}}, {"eV": -0.08, "spin": "both", "filling": 1.0, "share_on_the_near_atoms": 0.91, "largest_shares": {"O114": 0.42, "O166": 0.35}}, {"eV": 0.69, "spin": "both", "filling": 1.0, "share_on_the_near_atoms": 0.99, "largest_shares": {"O114": 0.46, "O166": 0.45}}], "included_correction_for_periodic_images_eV": 0.62}], "higher_forms_with_the_passivant": {"charge −1": {"HSE06": [{"eV_higher": 0.1, "net_spin_moment_mu_B": 1, "new_bonds_angstrom": {"O114–Si126": 1.88, "Si124–F209": 1.63}}], "r²SCAN": [{"eV_higher": 0.09, "net_spin_moment_mu_B": 1, "new_bonds_angstrom": {"O114–Si126": 1.9, "Si124–F209": 1.64}}]}}, "run_times": ["r²SCAN relaxation in our DFT code, 20 runs (207 to 209 atoms): 37 to 610 s each on 16 vCPUs (AMD EPYC, AMD EPYC 9755, Intel Xeon, Intel Xeon 6975P-C, Intel Xeon Platinum 8488C).", "search of the defect's forms with the learned potential PET-MAD, 5 runs (207 to 209 atoms): 105 to 374 s each on 16 vCPUs (AMD EPYC, Intel Xeon).", "r²SCAN single point with a search for lower states in our DFT code, 3 runs (207 to 209 atoms): 67 to 145 s each on 16 vCPUs (AMD EPYC, Intel Xeon 6975P-C).", "r²SCAN rough single points on the proposed forms in our DFT code, 11 runs (207 to 209 atoms): 50 to 183 s each on 16 vCPUs (AMD EPYC, AMD EPYC 9755, Intel Xeon, Intel Xeon 6975P-C, Intel Xeon Platinum 8488C).", "HSE06 relaxation in our DFT code, 3 runs (207 to 208 atoms): 16 to 27 s each on one H200.", "HSE06 single point with a search for lower states in our DFT code, 3 runs (207 to 208 atoms): 27 to 42 s each on one H200.", "HSE06 relaxation in our DFT code, 5 runs (207 to 208 atoms): 14 to 42 s each on one H100.", "HISS single point with a search for lower states in our DFT code, 4 runs (207 to 208 atoms): 40 to 73 s each on one H100.", "HISS single point with a search for lower states in our DFT code, 2 runs (207 to 208 atoms): 46 to 50 s each on one H200.", "TASK single point with a search for lower states in our DFT code, 3 runs (207 to 208 atoms): 72 to 213 s each on 16 vCPUs (AMD EPYC).", "r²SCAN relaxation in our DFT code, 6 runs (208 atoms): 10 to 21 s each on one H100.", "relaxations with a learned potential, and not DFT, 8 runs (208 to 209 atoms): 6 to 17 s each on one shared H100.", "r²SCAN single point with a search for lower states in our DFT code, 3 runs (208 atoms): 10 to 16 s each on one H100.", "HSE06 single point with a search for lower states in our DFT code, 3 runs (208 atoms): 27 to 32 s each on one H100.", "TASK single point with a search for lower states in our DFT code, 3 runs (208 atoms): 10 to 11 s each on one H100.", "HSE06 relaxation in our DFT code (209 atoms): 349 s on 16 vCPUs (Intel Xeon).", "HSE06 single point with a search for lower states in our DFT code (209 atoms): 2,278 s on 16 vCPUs (Intel Xeon)."]}